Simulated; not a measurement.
{"material": "amorphous SiO₂/largely crystalline HfO₂ with an oxide layer of 75% Mg and 25% Sr", "family": "dipole layers between amorphous silica and largely crystalline hafnia", "design": {"dopant": "Sr", "codopant": "Mg", "share": 75}, "added_cations_1e14_per_cm2": {"Mg": 5.44, "Sr": 1.81}, "method": "Learned potentials made this structure. NEP89 quenched the two films, and PET-MAD relaxed them, and then, with every mass set to 25 u, melted the middle of the stack at 5000 K, held it at 3200 K for 4.5 ps, cooled it to 1400 K in 9 ps and then to 100 K, and relaxed it. r²SCAN at 500 eV (PAW, Γ point, dipole correction) then relaxed it for up to 12 steps, towards 0.12 eV/Å. Atoms tagged 0 stayed where the potentials put them, and those tagged 2 moved as one body. The undoped stacks' and crystalline oxides' values were calculated beforehand in the DFT code, with the same PAW files. A threshold shift is the vacuum step of a blank, which is the same stack with a layer of HfO₂, less this stack's.", "check_against_measurements": "This method missed its check: for six elements, differences between mean shifts were 0.32 V off, where 0.25 was allowed and predicting no change gives 0.44. That supports a large change's direction, and not its size. The other quantities are unchecked. Measured with Sr alone, in other stacks: the most negative of five caps of unknown dose (Kirsch et al., Applied Physics Letters, 2008), whose shifts were 0.25 to 0.6 V in size (Sivasubramani et al., VLSI Symposium 2007).", "limits": "There is no silicon channel, gate metal or fixed charge, and the layer was put at the interface by hand. The potentials have no explicit long-range electrostatics. PET-MAD's energies favour large dipoles more than r²SCAN's do, so it probably exaggerates differences between layers. The slab's free faces can set its gap. The melt's height is fixed by an assumed volume for each oxide, which the added thickness mostly repeats.", "note": "This is one small glass. Its step scatters from glass to glass by 0.6 to 1.2 V, depending on the layer, so only the mean of many is a prediction. A state's shares are as the DFT code divides it among the atoms, and another division would give other shares.", "zero_of_the_shifts": "The blank only adds HfO₂ to HfO₂, which should shift nothing, yet its vacuum step lies 0.26 ± 0.05 V from that of the stack with no layer, for an unknown cause. So the zero of these shifts is unsure by about that much, and those from the blank were mostly more negative than the measured ones.", "threshold_shift_of_all_cells_V": {"mean": -0.595, "standard_error": 0.08, "cells": 128, "mean_from_the_stack_with_no_layer": -0.33}, "r2SCAN": {"vacuum_step_hafnia_less_silica_eV": -0.771, "slab_gap_eV": 4.393, "highest_filled_state_shares": {"O": 0.95, "Si": 0.0, "Hf": 0.05, "Mg": 0.0, "Sr": 0.0}, "lowest_empty_state_shares": {"O": 0.54, "Si": 0.04, "Hf": 0.33, "Mg": 0.06, "Sr": 0.04}, "threshold_shift_V": -0.774, "largest_force_left_eV_per_angstrom": 0.108, "dopants": {"Mg": {"effective_coordination_number": 3.95, "oxygen_bond_angstrom": 2.018, "share_of_its_oxygens_on_Si": 0.47, "share_of_its_oxygens_on_Hf": 0.58}, "Sr": {"effective_coordination_number": 6.07, "oxygen_bond_angstrom": 2.598, "share_of_its_oxygens_on_Si": 0.38, "share_of_its_oxygens_on_Hf": 0.85}}, "Si_O_Si_bridges": 42, "oxygens_on_one_Si": 12, "O_O_bonds": 0}, "structure_from_the_learned_potentials": {"cell_angstrom": [10.5, 10.5, 28.0], "elements": "O Si Si Si O O O Si O O O O O O O Si O O Si Si O O Si O O Si O O Si O Si O Si O Si O O O Si O O O O O Si Si O O O Si O O O O Si O O Si O O O O O Si O Si O Si Si Si O O O O O Hf O Hf O O Hf Hf Hf Hf Hf O O O Hf O O O O Hf O Hf O O O O O O O O O O O O O Hf O Hf Hf O Hf Hf O O O O Hf Hf O O O Hf O O Hf O Hf Hf Hf O O O Hf O O O O Hf O O Mg O Sr O O Mg O Mg O O Mg O O Mg Mg Sr", "tags": "1110101001101010110001001000111010000111111011110110101010000101001110101111211111112121212222212212122212221221222111112111222111222211221221211111111111111111", "positions_angstrom": [[0.175, 7.121, 13.533], [6.514, 9.592, 10.246], [1.467, 6.21, 13.384], [6.634, 8.382, 7.286], [5.231, 1.236, 12.546], [3.826, 2.789, 8.601], [8.494, 7.451, 10.294], [9.465, 2.589, 8.053], [0.504, 2.255, 7.59], [7.102, 5.911, 15.302], [1.698, 5.454, 11.97], [0.215, 10.23, 7.547], [6.122, 8.267, 11.205], [9.564, 5.928, 5.866], [5.274, 0.139, 10.191], [0.152, 10.073, 5.912], [0.319, 3.212, 11.472], [6.44, 3.151, 11.037], [8.408, 1.641, 5.617], [4.251, 2.934, 7.061], [5.741, 6.997, 7.288], [3.367, 9.972, 11.831], [5.97, 5.375, 7.208], [7.142, 5.053, 6.145], [6.61, 5.728, 11.052], [5.689, 0.572, 5.879], [8.088, 7.968, 6.742], [10.138, 7.206, 8.177], [10.457, 1.849, 10.671], [1.546, 4.96, 14.448], [6.016, 4.512, 10.225], [8.391, 1.663, 7.251], [3.374, 3.377, 9.994], [6.766, 9.087, 8.728], [2.854, 0.858, 5.924], [1.548, 0.157, 5.252], [4.211, 0.313, 5.209], [1.122, 1.015, 9.806], [10.068, 7.207, 9.816], [5.953, 3.425, 13.782], [4.4, 4.552, 10.405], [7.897, 6.944, 12.859], [1.942, 4.07, 9.779], [4.683, 4.481, 6.762], [7.349, 7.239, 14.37], [3.092, 7.755, 15.048], [3.679, 9.268, 14.81], [9.299, 2.26, 9.622], [3.076, 2.492, 5.999], [6.341, 2.463, 12.551], [0.55, 8.238, 10.507], [6.43, 4.784, 8.644], [10.04, 0.711, 11.734], [9.149, 4.119, 7.657], [7.349, 7.102, 11.364], [2.651, 0.53, 7.535], [2.899, 7.13, 13.494], [9.586, 7.378, 6.643], [9.504, 0.503, 5.218], [8.792, 3.213, 5.218], [6.974, 1.133, 5.028], [3.396, 2.07, 10.97], [6.045, 9.573, 6.373], [4.257, 0.728, 11.338], [5.433, 1.809, 6.915], [8.686, 4.574, 6.163], [7.759, 10.204, 11.098], [8.558, 0.337, 12.398], [0.88, 4.641, 10.861], [1.196, 0.878, 8.168], [7.77, 1.709, 12.783], [10.424, 8.464, 5.746], [0.359, 10.327, 16.209], [3.116, 8.032, 17.561], [8.963, 3.249, 14.966], [4.72, 6.786, 17.697], [10.142, 1.318, 21.157], [3.101, 4.087, 18.859], [4.884, 7.948, 19.359], [5.107, 5.15, 18.774], [4.903, 1.434, 17.623], [10.048, 4.044, 18.729], [0.248, 3.688, 15.478], [6.72, 9.278, 18.786], [6.642, 5.096, 22.545], [8.269, 5.134, 18.238], [4.894, 9.048, 22.91], [4.951, 2.646, 19.307], [4.894, 7.68, 21.439], [6.083, 8.233, 14.085], [3.138, 3.846, 20.96], [6.642, 6.564, 21.151], [10.146, 3.846, 20.962], [10.142, 5.095, 22.548], [3.14, 1.317, 21.154], [10.014, 9.166, 18.814], [4.889, 3.799, 22.91], [1.395, 9.045, 22.911], [0.096, 5.129, 16.893], [10.141, 6.565, 21.155], [1.231, 10.443, 18.854], [1.394, 3.798, 22.922], [1.391, 0.988, 22.972], [8.392, 0.992, 22.971], [8.862, 10.013, 13.731], [8.388, 6.243, 22.969], [6.649, 3.844, 20.962], [4.893, 0.99, 22.964], [1.494, 2.653, 19.216], [4.893, 2.43, 21.438], [6.65, 9.094, 20.956], [1.475, 1.45, 17.473], [1.391, 7.68, 21.437], [1.391, 6.242, 22.969], [8.393, 7.682, 21.437], [10.359, 8.772, 14.785], [8.414, 2.792, 19.34], [1.594, 7.642, 15.663], [3.051, 5.458, 17.329], [1.283, 5.195, 19.116], [10.142, 10.342, 22.542], [3.081, 9.464, 18.902], [1.361, 7.939, 19.332], [4.311, 6.853, 15.626], [3.144, 6.566, 21.155], [6.644, 10.345, 22.541], [10.144, 9.094, 20.955], [8.426, 10.319, 18.342], [6.767, 3.889, 18.798], [6.331, 3.015, 16.969], [1.391, 2.433, 21.446], [8.394, 2.434, 21.444], [3.141, 10.341, 22.541], [8.397, 3.8, 22.921], [1.609, 2.139, 15.393], [10.087, 7.761, 17.394], [3.141, 5.094, 22.546], [6.646, 1.316, 21.152], [8.307, 7.989, 19.352], [4.894, 6.242, 22.972], [8.396, 9.048, 22.912], [1.346, 6.699, 17.656], [3.141, 9.093, 20.954], [6.407, 7.924, 17.252], [8.309, 6.796, 17.021], [8.492, 7.958, 15.291], [3.784, 4.224, 15.191], [3.198, 0.29, 17.163], [4.951, 10.462, 19.042], [1.294, 9.551, 11.687], [10.292, 5.605, 10.207], [5.533, 9.093, 15.718], [6.157, 0.143, 16.698], [10.266, 2.602, 17.272], [7.2, 3.988, 15.191], [1.121, 9.721, 13.602], [3.282, 2.796, 17.292], [2.09, 0.177, 14.965], [4.521, 8.624, 12.864], [8.477, 1.003, 16.144]]}, "structure_after_r2SCAN": {"cell_angstrom": [10.5, 10.5, 28.0], "elements": "O Si Si Si O O O Si O O O O O O O Si O O Si Si O O Si O O Si O O Si O Si O Si O Si O O O Si O O O O O Si Si O O O Si O O O O Si O O Si O O O O O Si O Si O Si Si Si O O O O O Hf O Hf O O Hf Hf Hf Hf Hf O O O Hf O O O O Hf O Hf O O O O O O O O O O O O O Hf O Hf Hf O Hf Hf O O O O Hf Hf O O O Hf O O Hf O Hf Hf Hf O O O Hf O O O O Hf O O Mg O Sr O O Mg O Mg O O Mg O O Mg Mg Sr", "tags": "1110101001101010110001001000111010000111111011110110101010000101001110101111211111112121212222212212122212221221222111112111222111222211221221211111111111111111", "positions_angstrom": [[0.246, 7.312, 13.358], [6.53, 9.639, 10.22], [1.576, 6.446, 13.185], [6.634, 8.382, 7.286], [5.254, 1.266, 12.498], [3.826, 2.789, 8.601], [8.475, 7.472, 10.216], [9.465, 2.589, 8.053], [0.504, 2.255, 7.59], [6.721, 6.06, 15.039], [1.753, 5.618, 11.802], [0.215, 10.23, 7.547], [6.114, 8.291, 11.126], [9.564, 5.928, 5.866], [5.313, 0.211, 10.147], [0.152, 10.073, 5.912], [0.387, 3.272, 11.447], [6.473, 3.136, 10.943], [8.408, 1.641, 5.617], [4.251, 2.934, 7.061], [5.741, 6.997, 7.288], [3.37, 10.03, 11.709], [5.97, 5.375, 7.208], [7.142, 5.053, 6.145], [6.592, 5.744, 11.047], [5.689, 0.572, 5.879], [8.088, 7.968, 6.742], [10.138, 7.206, 8.177], [10.493, 1.898, 10.668], [1.773, 5.24, 14.267], [6.018, 4.526, 10.21], [8.391, 1.663, 7.251], [3.37, 3.425, 9.969], [6.766, 9.087, 8.728], [2.854, 0.858, 5.924], [1.548, 0.157, 5.252], [4.211, 0.313, 5.209], [1.141, 1.052, 9.797], [10.061, 7.227, 9.807], [6.007, 3.528, 13.619], [4.404, 4.582, 10.403], [7.924, 6.999, 12.772], [1.949, 4.126, 9.708], [4.683, 4.481, 6.762], [7.302, 7.356, 14.245], [3.174, 8.086, 14.804], [3.783, 9.573, 14.532], [9.32, 2.297, 9.628], [3.076, 2.492, 5.999], [6.37, 2.487, 12.466], [0.542, 8.257, 10.499], [6.43, 4.784, 8.644], [10.038, 0.778, 11.724], [9.149, 4.119, 7.657], [7.346, 7.125, 11.294], [2.651, 0.53, 7.535], [2.945, 7.453, 13.218], [9.586, 7.378, 6.643], [9.504, 0.503, 5.218], [8.792, 3.213, 5.218], [6.974, 1.133, 5.028], [3.401, 2.142, 10.971], [6.045, 9.573, 6.373], [4.266, 0.792, 11.279], [5.433, 1.809, 6.915], [8.686, 4.574, 6.163], [7.769, 10.224, 11.099], [8.58, 0.374, 12.38], [0.902, 4.705, 10.8], [1.196, 0.878, 8.168], [7.787, 1.741, 12.784], [10.424, 8.464, 5.746], [0.329, 10.618, 16.349], [3.286, 8.46, 17.156], [9.11, 3.661, 14.629], [4.89, 7.201, 17.342], [10.276, 1.768, 20.8], [3.258, 4.488, 18.522], [4.992, 8.376, 19.004], [5.289, 5.578, 18.416], [5.017, 1.863, 17.263], [10.197, 4.439, 18.425], [0.386, 4.009, 15.212], [6.86, 9.738, 18.469], [6.776, 5.547, 22.188], [8.415, 5.543, 17.977], [5.027, 9.499, 22.553], [5.059, 3.081, 18.95], [5.027, 8.131, 21.082], [6.217, 8.522, 13.877], [3.272, 4.296, 20.603], [6.776, 7.014, 20.794], [10.279, 4.296, 20.606], [10.275, 5.545, 22.191], [3.274, 1.767, 20.797], [10.246, 9.709, 18.344], [5.023, 4.249, 22.553], [1.528, 9.495, 22.554], [0.268, 5.473, 16.628], [10.275, 7.015, 20.798], [1.46, 10.912, 18.675], [1.528, 4.248, 22.565], [1.525, 1.438, 22.615], [8.526, 1.442, 22.614], [8.888, 10.086, 13.736], [8.522, 6.693, 22.612], [6.783, 4.294, 20.605], [5.027, 1.44, 22.607], [1.622, 3.105, 18.878], [5.026, 2.88, 21.082], [6.783, 9.544, 20.599], [1.578, 1.836, 17.211], [1.525, 8.13, 21.08], [1.525, 6.692, 22.612], [8.526, 8.132, 21.08], [10.38, 8.831, 14.752], [8.551, 3.193, 18.999], [1.697, 7.871, 15.41], [3.198, 5.884, 17.072], [1.428, 5.619, 18.866], [10.276, 10.792, 22.186], [3.255, 9.858, 18.548], [1.506, 8.392, 18.956], [4.387, 7.161, 15.292], [3.278, 7.016, 20.798], [6.778, 10.795, 22.184], [10.278, 9.544, 20.598], [8.529, 10.78, 18.066], [6.913, 4.29, 18.466], [6.486, 3.375, 16.662], [1.525, 2.883, 21.089], [8.528, 2.884, 21.087], [3.275, 10.792, 22.184], [8.531, 4.25, 22.564], [1.593, 2.341, 15.115], [10.259, 8.176, 17.001], [3.275, 5.544, 22.189], [6.78, 1.766, 20.795], [8.444, 8.394, 18.93], [5.028, 6.692, 22.615], [8.529, 9.498, 22.556], [1.495, 7.044, 17.398], [3.275, 9.544, 20.598], [6.516, 8.404, 16.914], [8.432, 7.326, 17.11], [8.554, 7.863, 15.153], [4.127, 4.72, 14.904], [3.301, 0.683, 16.797], [5.087, 10.911, 18.688], [1.356, 9.493, 11.737], [10.253, 5.621, 10.191], [5.658, 9.561, 15.381], [6.281, 0.601, 16.33], [10.366, 2.973, 16.984], [7.309, 4.248, 14.917], [1.118, 9.902, 13.626], [3.397, 3.213, 16.924], [2.234, 0.45, 14.779], [4.624, 8.714, 12.653], [8.611, 1.4, 15.847]]}, "run_times": ["melt and quench of 2 cells with the learned potential PET-MAD, 64 runs (160 atoms): 2,382 to 5,599 s each on 4 vCPUs (AMD EPYC, Intel Xeon).", "r²SCAN relaxation, 128 runs (160 atoms): 110 to 929 s each on 16 vCPUs (AMD EPYC, Intel Xeon).", "HSE06 single point, 4 runs (160 atoms): 426 to 671 s each on 16 vCPUs (AMD EPYC)."]}